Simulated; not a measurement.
{"formula": "Li3VSiO4(CO3)", "space_group": "P2_1/m", "property": "band gap", "method": {"name": "HSE06, without phonons or spin–orbit coupling", "program": "dft", "known_error": "In our tests on seven magnetic oxides of Ti or V, HSE06's gap was 0.9 to 2.2 eV wider than the measured one."}, "notes": ["Whether the gap is direct is judged in the zone of the magnetic cell, which is twice as large as the crystal's primitive cell and folds its bands.", "Excitations within a partly filled d shell can absorb light far below this gap.", "The remaining notes are on the crystal's structure and ground state.", "r²SCAN+U can choose the wrong magnetic order, or give one to a crystal that really has none."], "structure": {"cell": {"a": 4.958, "b": 6.378, "c": 8.312, "beta": 94.91}, "sites": [["Li", "2e", 0.2178, 0.25, 0.11], ["Li", "4f", 0.2515, 0.533, 0.712], ["V", "2e", 0.8091, 0.25, 0.6797], ["Si", "2e", 0.286, 0.25, 0.4192], ["C", "2e", 0.6944, 0.25, 0.9676], ["O", "2e", 0.163, 0.25, 0.5933], ["O", "2e", 0.5147, 0.25, 0.8449], ["O", "2e", 0.6156, 0.25, 0.4477], ["O", "2e", 0.625, 0.25, 0.1117], ["O", "2e", 0.9434, 0.25, 0.9343], ["O", "4f", 0.1783, 0.0549, 0.3033]], "relaxed_in": "r²SCAN+U (U = 1 eV on V)", "starting_structure": "a calculated one from the Materials Project"}, "values": {"band_gap_eV": 3.42, "gap_type": "direct", "least_direct_gap_eV": 3.42, "sizes_of_the_largest_moments_within_atomic_spheres_μB": {"V": 1.53}}, "ground_state": {"method": "r²SCAN+U", "program": "dft", "energy_above_hull_meV_per_atom": 46, "band_gap_eV": 1.82, "magnetic_order": "antiferromagnetic"}, "run_times": {"this_property": ["HSE06 single point with band energies (52 atoms, 18 k-points, bands at 8 k-points, spin-polarised): 2.1 min on 32 vCPUs (Intel Xeon)."]}}